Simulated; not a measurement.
{"formula": "Rb3InPu3S8", "space_group": "R-3m", "property": "Bader charges", "method": {"name": "r²SCAN+rVV10, with Bader's analysis of the density", "program": "our DFT code", "known_error": "In our tests on over 100 crystals, our DFT code's and VASP's mean charges of an element differed by 0.01 e in the median, and by about 0.3 e at most, in perchlorates, where our DFT code's match a calculation with all the electrons."}, "notes": ["Sites are numbered by element in the order of the structure's list, and are given only where an element's atoms differ by 0.05 e or more.", "A Bader charge is not an oxidation state: in a salt it's usually smaller, and in an alloy it also counts how the atoms share the space.", "Our own script averages the atoms' charges, and gives any maximum of the density on a bond between two like atoms of a non-metal or metalloid to those atoms.", "Electrons between the atoms, as in an electride, count as an atom's unless the density has a maximum there.", "The values leave out spin–orbit coupling.", "The remaining notes are on the crystal's structure and ground state.", "A partly filled 5f shell has several states in r²SCAN, and a calculation can end in one that is up to 0.1 eV per atom above the lowest, with another gap and another ranking of the magnetic orders.", "r²SCAN+rVV10 can give a metal moments that are too large, or that the real one lacks, and can choose the wrong order."], "caution": "The crystal's structure or ground state is in some doubt; see the notes after the results.", "structure": {"cell": {"a": 8.071, "c": 23.102}, "sites": [["Rb", "9d", 0.5, 0, 0.5], ["In", "3a", 0, 0, 0], ["Pu", "9e", 0.5, 0, 0], ["S", "6c", 0, 0, 0.2684], ["S", "18h", 0.1618, 0.8382, 0.0622]], "relaxed_in": "r²SCAN+rVV10", "starting_structure": "a calculated one from the Alexandria database"}, "values": {"mean_charges_e": {"Rb": 0.82, "In": 1.44, "Pu": 1.9, "S": -1.2}, "charges_of_unlike_sites_e": {"S1": -1.26, "S2": -1.18}, "mean_basin_volumes_Å3": {"Rb": 28.2, "In": 15.7, "Pu": 20.0, "S": 32.3}}, "ground_state": {"method": "r²SCAN+rVV10", "program": "our DFT code", "energy_above_hull_meV_per_atom": 34, "magnetic_order": "ferromagnetic", "kind_of_order_is_decided_in_this_method": false}, "notes_on_the_results": {"notes": ["The basins leave out 4% of the cell, where the density is under 0.001 electrons per bohr³.", "The remaining notes are on the crystal's structure and ground state.", "The ground state's moments on plutonium are the spins alone, without the orbital moments that spin–orbit coupling brings. The real moments on plutonium, and their order, may be quite different, or they may vanish.", "The magnetic order is undecided, since the lowest states are too close to rank with confidence.", "The ground state's Fermi level lies less than 0.1 eV below a gap of about 0.4 eV, with 1 hole between them for every 15 atoms. r²SCAN puts the filled 5f levels of plutonium too high and the empty ones too low, which can close a gap, and then makes its magnetic order unreliable.", "Spin–orbit coupling takes the ground state's density of states at the Fermi level from 0.55 to 0.68 per eV per atom."]}, "run_times": {"this_property": ["Our DFT code, r²SCAN+rVV10 single point with Bader charges (15 atoms, 6×6×6 k-mesh, spin-polarised): 70 s on 16 vCPUs (Intel Xeon)."]}}